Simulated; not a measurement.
{"series": "Single impacts of Cl on a free monolayer of h-BN, along the normal, aimed at a point 0.1 Å from the highest B atom", "what_changes": "the impact's energy", "about": "These values are gathered from the members' own records, and the series may have further members that aren't given here. A pair of members is compared in the methods that have both. The methods disagree on it if two put it in opposite orders, each by more than any stated margin, and it's otherwise too close to tell if one is within that margin. Signs are counted likewise. A percentage is null where the mean size is within the margin. Agreement between methods doesn't show that they're right.", "quantities": [{"quantity": "the projectile's greatest depth beneath the host's highest atom, in Å", "methods_and_checks": ["Each value is from one trajectory of a neutral atom into a slab at rest, by Born–Oppenheimer dynamics in VASP in the functional that is named. It hasn't been checked against measurements."], "members": [{"member": "5 eV", "note": "Its own record lists a doubt.", "r²SCAN": -1.53}, {"member": "25 eV", "note": "Its own record lists a doubt.", "r²SCAN": -0.68, "PBEsol": -0.34, "RPBE": -0.81}]}, {"quantity": "the greatest kinetic energy of any of the slab's atoms, in eV", "methods_and_checks": ["Each value is from one trajectory of a neutral atom into a slab at rest, by Born–Oppenheimer dynamics in VASP in the functional that is named. It hasn't been checked against measurements."], "members": [{"member": "5 eV", "note": "Its own record lists a doubt.", "r²SCAN": 1.2}, {"member": "25 eV", "note": "Its own record lists a doubt.", "r²SCAN": 9.8, "PBEsol": 11.04, "RPBE": 10.13}]}, {"quantity": "the potential energy at the step with the greatest force on the projectile, in eV", "methods_and_checks": ["Single points in VASP on structures from one r²SCAN trajectory for each member, counted from the slab at rest and the projectile far away. All the methods share those structures, and what an impact leaves is partly chance, so their agreement doesn't make a jump between members a trend. No such energy has been checked against a measurement."], "members": [{"member": "5 eV", "note": "Its own record lists a doubt.", "r²SCAN": 3.03, "r²SCAN+rVV10": 2.9, "PBEsol": 2.41, "RPBE": 3.31}, {"member": "25 eV", "note": "Its own record lists a doubt.", "r²SCAN": 11.71, "r²SCAN+rVV10": 11.56, "PBEsol": 10.76, "RPBE": 12.04}], "agreement": {"margin": 0.2, "all methods": {"on_each_member's_sign": {"agree": 2, "disagree": 0}, "on_each_pair's_order": {"agree": 1, "disagree": 0}}, "r²SCAN+rVV10 against r²SCAN": {"on_each_member's_sign": {"agree": 2, "disagree": 0}, "on_each_pair's_order": {"agree": 1, "disagree": 0}, "mean_difference": -0.14, "mean_absolute_difference_as_percent_of_the_mean_size": 1.9, "mean_absolute_difference_in_changes_between_members_as_percent_of_their_mean_size": 0.2}, "PBEsol against r²SCAN": {"on_each_member's_sign": {"agree": 2, "disagree": 0}, "on_each_pair's_order": {"agree": 1, "disagree": 0}, "mean_difference": -0.785, "mean_absolute_difference_as_percent_of_the_mean_size": 10.7, "mean_absolute_difference_in_changes_between_members_as_percent_of_their_mean_size": 3.8}, "RPBE against r²SCAN": {"on_each_member's_sign": {"agree": 2, "disagree": 0}, "on_each_pair's_order": {"agree": 1, "disagree": 0}, "mean_difference": 0.305, "mean_absolute_difference_as_percent_of_the_mean_size": 4.1, "mean_absolute_difference_in_changes_between_members_as_percent_of_their_mean_size": 0.6}}}]}